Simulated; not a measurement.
{"formula": "Ba(BF4)(PF6)", "space_group": "P-62m", "property": "vacancy", "of": {"defect": "B vacancy", "charge": 0}, "method": {"name": "r²SCAN supercell, relaxed in a fixed cell", "program": "dft", "known_error": "In 25 pure metals the vacancy's energy was 0.3 eV from the measured one on average and up to 1.1 eV off, and five vacancies other than O's in compounds with a gap were 0.2 to 1.1 eV too low; no alloy or metallic compound was checked, and of magnetic compounds only two oxides, whose O vacancies were 0.3 and 0.9 eV too high."}, "notes": ["Only the neutral defect was calculated, though in a crystal with a gap a charged one may cost less.", "The remaining notes are on the crystal's structure and ground state.", "The gap of a halide in r²SCAN is typically 25 to 35% too narrow, by our tests."], "structure": {"cell": {"a": 10.407, "c": 6.171}, "sites": [["Ba", "1a", 0, 0, 0], ["Ba", "2d", "1/3", "2/3", 0.5], ["B", "3g", 0.2486, 0, 0.5], ["P", "3f", 0.5623, 0, 0], ["F", "3f", 0.4098, 0, 0], ["F", "3f", 0.7174, 0, 0], ["F", "6i", 0.1717, 0, 0.3148], ["F", "6k", 0.1264, 0.39, 0.5], ["F", "12l", 0.1276, 0.6276, 0.1861]], "relaxed_in": "r²SCAN", "starting_structure": "a calculated one from the Materials Project"}, "values": {"formation_energy_with_its_atom_put_in_its_element_eV": null, "element_as": null, "change_of_net_moment_muB": null}, "ground_state": {"method": "r²SCAN", "program": "dft", "energy_above_hull_meV_per_atom": 0, "magnetic_order": "none"}, "notes_on_the_results": {"notes": ["Its energy isn't settled. Of the 45 atoms over 5.0 Å away, it moves 1 by more than the 0.5 Å that is allowed. The largest such move is F's 0.51 Å, so the supercell may be too small for it, or the crystal unstable. In a supercell of 78 atoms that repeats every 10.4 Å, the calculation gave 13.89 eV for the vacancy, against α-rhombohedral B (space group R-3m). The vacancy is set against the supercell relaxed without it, which lies 0.08 eV under the undistorted crystal. The cell's net moment changed by 1.00 μB. A lone vacancy's energy in this crystal may be very different, so nothing here counts as a value. A learned potential (PET-OMat) finds the crystal itself ready to distort, as DFT does, so DFT started from the undistorted crystal. There was no general search for other minima, and one may be lower. Five further starting structures for DFT had a new bond between two of the vacancy's anions, or one anion moved into the empty site. One of the first kind gave the lowest form. Its lead over the other forms may include the crystal's own gain."]}, "run_times": {"this_property": ["The learned potential PET-OMat, relaxations of a supercell with a vacancy (77 atoms, 1 defect position): 3.1 min on 16 vCPUs (AMD EPYC).", "r²SCAN relaxation in a fixed cell, 13 runs (2×2×2 k-mesh): from 23 s (77 atoms, 13 steps) to 2.4 min (77 atoms, spin-polarised, 8 steps) on 16 vCPUs, summing to 17 min.", "r²SCAN single point, 14 runs: from 17 s (77 atoms, 2×2×2 k-mesh, spin-polarised) to 4.6 min (77 atoms, 3×3×3 k-mesh, spin-polarised) on 16 vCPUs, summing to 18 min.", "r²SCAN single point, 2 runs (39 atoms): 25 s (16 k-points) and 60 s (54 k-points) on 4 vCPUs (Intel Xeon).", "Together these used 10 vCPU-hours.", "Its runs, timed or not, include those on the perfect crystal, but not any shared ones behind its element's energy."]}}